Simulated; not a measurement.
{"formula": "Cs2K2HgAs2", "space_group": "R-3m", "property": "Bader charges", "method": {"name": "r²SCAN+rVV10, with Bader's analysis of the density", "program": "our DFT code", "known_error": "In our tests on over 100 crystals, our DFT code's and VASP's mean charges of an element differed by 0.01 e in the median, and by about 0.3 e at most, in perchlorates, where our DFT code's match a calculation with all the electrons."}, "notes": ["A Bader charge is not an oxidation state: in a salt it's usually smaller, and in an alloy it also counts how the atoms share the space.", "Our own script averages the atoms' charges, and gives any maximum of the density on a bond between two like atoms of a non-metal or metalloid to those atoms.", "The values leave out spin–orbit coupling.", "The remaining notes are on the crystal's structure and ground state.", "Without spin–orbit coupling, a narrow gap in r²SCAN+rVV10 of a compound of Sb, Te, Hg or Tl can be too wide as well as too narrow."], "values": {"mean_charges_e": {"Cs": 0.68, "K": 0.77, "Hg": -0.42, "As": -1.24}, "mean_basin_volumes_Å3": {"Cs": 43.0, "K": 26.7, "Hg": 45.2, "As": 49.8}}, "structure": {"cell": {"a": 5.83, "c": 29.965}, "sites": [["Cs", "6c", 0, 0, 0.2045], ["K", "6c", 0, 0, 0.3821], ["Hg", "3a", 0, 0, 0], ["As", "6c", 0, 0, 0.0827]], "relaxed_in": "r²SCAN+rVV10", "starting_structure": "a calculated one from the Open Quantum Materials Database"}, "ground_state": {"method": "r²SCAN+rVV10", "program": "our DFT code", "energy_above_hull_meV_per_atom": 12, "magnetic_order": "none"}, "notes_on_the_results": {"notes": ["The basins leave out 3% of the cell, where the density is under 0.001 electrons per bohr³."]}, "run_times": {"this_property": ["Our DFT code, r²SCAN+rVV10 single point with Bader charges (7 atoms, 196 k-points): 15 s on 4 vCPUs (AMD EPYC)."]}}